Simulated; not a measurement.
{"formula": "ZnGa2Te4", "space_group": "P-42m", "property": "effective masses", "method": {"name": "r²SCAN+rVV10 without spin–orbit coupling or phonons, as the bare bands' conductivity masses, averaged over each edge's carriers at 300 K", "program": "The DFT code and BoltzTraP2 26.3.1", "known_error": "In our tests against HSE06 with spin–orbit coupling, r²SCAN's mean masses were 8% off for the electrons of 12 semiconductors and 13% off for the holes of nine, which were mostly too light."}, "notes": ["A carrier's mass is the harmonic mean over directions.", "The distance to the next band is the least at one k-point, among the states within 0.1 eV of the edge.", "Spin–orbit coupling on its heavy atoms can change the masses markedly.", "Spin–orbit coupling splits a degenerate valence top, and can make the holes' density-of-states mass lighter.", "Coordinates of k are in the reciprocal axes of the conventional cell.", "The remaining notes are on the crystal's structure and ground state.", "Without spin–orbit coupling, a narrow gap in r²SCAN+rVV10 of a compound of Sb, Te, Hg or Tl can be too wide as well as too narrow.", "With spin–orbit coupling a gap in r²SCAN+rVV10 is usually too narrow, so it needn't be nearer the real one than the gap without."], "caution": "Some of these results are doubtful; see the notes after them.", "values": {"electron_mass_mₑ": 0.29, "electron_masses_by_direction_mₑ": {"in the ab plane": 0.33, "along c": 0.23}, "electron_density_of_states_mass_mₑ": 0.41, "effective_density_of_conduction_states_at_300_K_per_cm3": 6.5e+18, "conduction_bottom_at": "Γ", "distance_to_the_next_conduction_band_eV": 0.0, "hole_mass_mₑ": 0.53, "hole_masses_by_direction_mₑ": {"in the ab plane": 0.48, "along c": 0.64}, "hole_density_of_states_mass_mₑ": 2.0, "effective_density_of_valence_states_at_300_K_per_cm3": 6.9e+19, "valence_top_at": "Γ", "distance_to_the_next_valence_band_eV": 0.0}, "structure": {"cell": {"a": 5.906, "c": 6.006}, "sites": [["Zn", "1a", 0, 0, 0], ["Ga", "2f", 0.5, 0, 0.5], ["Te", "4n", 0.2679, 0.2679, 0.2324]], "relaxed_in": "r²SCAN+rVV10", "starting_structure": "a calculated one from the Alexandria database"}, "ground_state": {"method": "r²SCAN+rVV10", "program": "dft", "energy_above_hull_meV_per_atom": 7, "magnetic_order": "none"}, "notes_on_the_results": {"notes": ["Two bands meet at the valence top, to within 5 meV.", "With spin–orbit coupling the conduction bottom is at a point near k = (0.5, 0.48, 0.5), so the electrons' masses may differ from these.", "The remaining notes are on the crystal's structure and ground state.", "The crystal lies 7 meV per atom above another structure of this formula, one from the Materials Project in space group I-4."]}, "run_times": {"this_property": ["r²SCAN+rVV10 single point with band energies, 2 runs (7 atoms, 48 k-points): 8 s (bands at 1 k-point) and 12 s (bands at 36 k-points) on 4 vCPUs (AMD EPYC).", "r²SCAN+rVV10 single point with band energies, 5 runs (7 atoms, 48 k-points): from 8 s (bands at 161 k-points) to 20 s (bands at 320 k-points) on 16 vCPUs (AMD EPYC), summing to 77 s.", "BoltzTraP2, band interpolation and Boltzmann transport (7 atoms, 5 bands, 670 irreducible k-points): 16 s on 4 vCPUs (AMD EPYC).", "Together these used 23 vCPU-minutes."]}}